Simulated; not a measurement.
{"formula": "SrSb2O6", "space_group": "P-31m", "property": "surface energy and band edges", "of": {"face": "(1 0 -1 1)", "termination": "O, with O at 0.11 Å and Sb at 0.56 Å beneath it as cut"}, "method": {"name": "r²SCAN on a slab, with HSE06 for the band edges that are marked so", "program": "dft", "known_error": "In our tests on ten faces, ionisation energies were on average 0.4 eV off in HSE06 and 0.8 in r²SCAN, and up to 1.1 and 1.7 too low (MgO), and seven faces' affinities 0.3 and 0.4 eV off on average, and up to 0.9 and 1.2; the surface energy is untested."}, "notes": ["The band edges are the crystal's own, and leave out the face's states in the gap.", "The cut breaks 5.3 Sb–O (1.99 Å) and 5.3 Sr–O (2.55 Å) bonds per nm², for the two new faces together.", "The slab is bare and stoichiometric. A learned potential (PET-OMat) chose its cut and starting positions, from which r²SCAN relaxed it, with its middle held. A reconstruction may have been missed.", "The values leave out spin–orbit coupling.", "The remaining notes are on the crystal's structure and ground state.", "The gap in r²SCAN is typically 20 to 30% too narrow, by our tests."], "structure": {"cell": {"a": 5.291, "c": 5.397}, "sites": [["Sr", "1a", 0, 0, 0], ["Sb", "2d", "1/3", "2/3", 0.5], ["O", "6k", 0.3771, 0, 0.2951]], "relaxed_in": "r²SCAN", "starting_structure": "a measured one from the Crystallography Open Database", "slab": {"atoms": 45, "thickness_A": 17.5, "surface_cell": {"a": 5.29, "b": 7.56, "gamma": 69.5}}}, "values": {"surface_energy_J_per_m2": 0.98, "ionisation_energy_eV": 7.91, "electron_affinity_eV": 4.19, "ionisation_energy_hse06_eV": 8.75, "electron_affinity_hse06_eV": 3.92, "gap_at_face_eV": 2.96, "filled_surface_states_above_valence_top_eV": 0.77, "tensile_surface_stress_averaged_over_directions_N_per_m": 0.9, "outer_atoms_move_out_from_slab_middle_A": {"O": -0.07}}, "ground_state": {"method": "r²SCAN", "program": "dft", "energy_above_hull_meV_per_atom": 0, "magnetic_order": "none"}, "run_times": {"this_property": ["The learned potential PET-OMat, first guess at the structure, which DFT may not use (9 atoms): 9 s on 4 vCPUs (AMD EPYC).", "The learned potential PET-OMat, screening and relaxations of candidate slabs, 3 runs (at most 128 atoms): from 62 s (1 face) to 8.9 min (12 faces) on 16 vCPUs (AMD EPYC), summing to 11 min.", "r²SCAN relaxation in a fixed cell, 6 runs (cell with vacuum): from 16 s (27 atoms, 12 k-points, 5 steps) to 45 s (90 atoms, 8 k-points, 4 steps) on 16 vCPUs (AMD EPYC), summing to 2.9 min.", "r²SCAN single point, 8 runs (cell with vacuum): from 7 s (27 atoms, 12 k-points) to 34 s (90 atoms, 8 k-points) on 16 vCPUs (AMD EPYC), summing to 2.6 min.", "r²SCAN single point (27 atoms, 6 k-points, cell with vacuum): 21 s on 4 vCPUs (AMD EPYC).", "r²SCAN single point, 3 runs: from 5 s (9 atoms, 84 k-points) to 26 s (18 atoms, 48 k-points) on 4 vCPUs, summing to 41 s.", "r²SCAN single point with band energies, 3 runs (cell with vacuum): from 39 s (45 atoms, 12 k-points, bands at 29 k-points) to 73 s (90 atoms, 8 k-points, bands at 22 k-points) on 16 vCPUs (AMD EPYC), summing to 2.8 min.", "r²SCAN single point with band energies (9 atoms, 4×4×4 k-mesh, bands at 1 k-point): 7 s on 4 vCPUs (AMD EPYC).", "HSE06 single point with band energies (9 atoms, 4×4×4 k-mesh, bands at 1 k-point): 9 s on 16 vCPUs (AMD EPYC 9R45).", "HSE06 single point, 3 runs (6 k-points, cell with vacuum): from 31 s (27 atoms) to 99 s (54 atoms) on 16 vCPUs (AMD EPYC), summing to 3.6 min.", "Together these used 6.3 vCPU-hours.", "These runs were for 3 cuts of its faces together."]}}